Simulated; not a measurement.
{"formula": "CsTlV2O6", "space_group": "C2/c", "property": "effective masses", "method": {"name": "r²SCAN without spin–orbit coupling or phonons, as the bare bands' conductivity masses, averaged over each edge's carriers at 300 K", "program": "The DFT code and BoltzTraP2 26.3.1"}, "notes": ["A carrier's mass is the harmonic mean over directions.", "The distance to the next band is the least at one k-point, among the states within 0.1 eV of the edge.", "A density-of-states mass gives the effective density of states at 300 K, and can lie under the conductivity mass where a band isn't parabolic.", "Spin–orbit coupling on its heavy atoms can change the masses markedly.", "Coordinates of k are in the reciprocal axes of the conventional cell.", "The remaining notes are on the crystal's structure and ground state.", "In a chromate or an alkali metal's vanadate, the gap in r²SCAN can be too wide, as four were by 15 to 23% in our tests."], "caution": "Some of these results are doubtful; see the notes after them.", "structure": {"cell": {"a": 11.178, "b": 11.945, "c": 5.754, "beta": 94.73}, "sites": [["Cs", "4e", 0, 0.1883, 0.25], ["Tl", "4e", 0, 0.6023, 0.25], ["V", "8f", 0.217, 0.0769, 0.7759], ["O", "8f", 0.1351, 0.4133, 0.2006], ["O", "8f", 0.1557, 0.2009, 0.7524], ["O", "8f", 0.1659, 0.0055, 0.0249]], "relaxed_in": "r²SCAN", "starting_structure": "a calculated one from the Alexandria database"}, "values": {"electron_mass_mₑ": 5.5, "electron_masses_by_direction_mₑ": {"along b": 5.0, "at 25° from a": 5.1, "at 25° from the normal to the ab plane": 6.5}, "electron_density_of_states_mass_mₑ": 4.8, "effective_density_of_conduction_states_at_300_K_per_cm3": 2.7e+20, "conduction_bottom_at": "zone-boundary point k = (0, 1, 0)", "distance_to_the_next_conduction_band_eV": 0.05, "hole_mass_mₑ": 5.2, "hole_masses_by_direction_mₑ": {"along b": 3.6, "along a": 4.7, "normal to the ab plane": 12}, "hole_density_of_states_mass_mₑ": 7.9, "effective_density_of_valence_states_at_300_K_per_cm3": 5.6e+20, "valence_top_at": "near k = (0.13, 0, 0.46)", "distance_to_the_next_valence_band_eV": 0.0}, "ground_state": {"method": "r²SCAN", "program": "dft", "energy_above_hull_meV_per_atom": 6, "magnetic_order": "none"}, "notes_on_the_results": {"on_the_method": {"known_error": "We have no test on bands as narrow as its electrons' and holes', whose masses depend strongly on the functional, and whose real carriers often hop as small polarons."}}, "run_times": {"this_property": ["r²SCAN single point with band energies, 5 runs (20 atoms, 24 k-points): from 15 s (bands at 48 k-points) to 59 s (bands at 320 k-points) on 16 vCPUs, summing to 3.5 min.", "r²SCAN single point with band energies (20 atoms, 24 k-points, bands at 1 k-point): 19 s on 4 vCPUs (Intel Xeon).", "BoltzTraP2, band interpolation and Boltzmann transport (20 atoms, 6 bands, 494 irreducible k-points): 4 s on 4 vCPUs (Intel Xeon).", "Together these used 57 vCPU-minutes."]}}